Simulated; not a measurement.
{"film": "amorphous In–Ga–Zn oxide (In:Ga:Zn = 4:1:1)", "defect": "two H in an oxygen vacancy", "method": "Plane-wave PAW DFT in VASP 6.6.1, with the potentials In_d, Ga_d_GW, Zn, O and H, at 450 eV, in a periodic amorphous cell of about 72 metal atoms, made self-consistent at the one k-point (¼, ¼, ¼). Each run begins with a rough one in PBEsol, which in a charged cell gives a BRMIX warning, as it starts from neutral atoms. Every run is a single point at a structure that r²SCAN relaxed in our DFT code, in a cell that a learned potential had quenched. A defect's structure is a minimum from a search about one site. It needn't be the lowest there, nor its charge the stable one. The cell has one defect for about 100 O, and a uniform background cancels any charge. Its O are matched to the perfect film's by the least movement, which also names any vacant site, and a distance from the defect is from the nearest of that site and its H. r²SCAN and LAK are meta-GGAs, and HSE06 is a screened hybrid. A quadrupole coupling, as NMR sees it, is C_Q = eQV_zz/h, where V_zz is the largest principal value in size of the electric field gradient at the nucleus, with the atoms at rest and no spin. η is that tensor's asymmetry, from 0 to 1, and near 1 the sign of C_Q means little. Q is 2.85783 for ²H, −25.58 for ¹⁷O, 772 for ¹¹⁵In, 107 for ⁷¹Ga and 122 for ⁶⁷Zn, in mb (Pyykkö, Mol. Phys. 116, 1328, 2018), the last good to 8%. The cores are frozen, so their polarisation is left out. The atoms described are any H, any hydroxyl's O, the nearest metal to any H on metal and, where electrons are trapped, the nearby metal or pair of metals whose spheres gain most s electrons in r²SCAN. Beside an H, those must also match the metals that hold the electrons in our DFT code. If that leaves no O or no metal, the most changed one is added, which is that within 4 Å whose 1s level the defect moves most, up or down. In, Ga and Zn count as bonded to O within 2.65, 2.35 and 2.5 Å, and to H within 2.45, 2.2 and 2.25, and H to O within 1.3.", "film's_making": "The film is modelled by 7 cubic, periodic and stoichiometric cells of 174 atoms, with no surface and no hydrogen of their own. A learned potential cooled each from a melt, at 10 K/ps from 1,900 to 700 K, at no pressure. 1 more of this film's cells was dropped for beginning to crystallise. r²SCAN relaxed the cells to zero pressure, though a cube keeps a shear stress of about 1 GPa, and aged them: it put a vacancy (neutral, and +2) or a proton at each O, or a hydride beside each metal atom, relaxed, undid that and relaxed again, and kept any form that was over 0.04 eV lower with no O–O or metal–metal bond. A wider search can still find lower ones. A sputtered or ALD film isn't made so, and its structure may differ.", "known_errors": "Against PySCF's r²SCAN with all electrons in 11 small molecules, the gradients at In, Ga and Zn were on average 10 to 12% too small with the usual potentials, and 2 to 4% with semicore ones, which free the next s and p shells. With either they were about 4% too small at O, and 3% too large at H. In four cells of amorphous InGaZnO₄, semicore potentials raised In's by 10%, Ga's by 9% and Zn's by 4%. No value here is corrected for that. In five defects' cells with the usual potentials, a cutoff of 600 eV or four k-points moved an element's in r²SCAN by under 1% on average. No larger cell was tried, and no second code has repeated a film.", "lab_check": "Against seven measured couplings of Zn, Ga and O in crystalline oxides and hydroxides, r²SCAN's median miss was 20%, which misses our bar of 15%, LAK's 20% and HSE06's 18%. r²SCAN's were 20 to 26% too small at three Ga, 43% at the one Zn, and up to 17% too large at three O. With semicore potentials, which we tried afterwards, its median miss was 18%. We found none at In or H, or in a film.", "series": "Quadrupole couplings: pairs of H in oxygen vacancies in amorphous In–Ga–Zn oxide (In:Ga:Zn = 4:1:1)", "cell": {"name": "cell 5, site 103", "atoms_with_no_defect": "In48 Ga12 Zn12 O102", "side_Å": 13.17, "film's_density_g/cm³": 6.37}, "charge": "+2", "hydrogen_is": "one H on metal and a hydroxyl", "metals_about_the_vacant_site_in_the_perfect_film": "In3", "atoms_within_4_Å_of_the_defect_or_described_below,_by_their_numbers_in_this_cell,_xyz_in_Å": "the vacant site: 0.24 -0.04 0.13; H 173: 0.00 0.00 0.00; H 174: 3.22 -2.91 1.30; O 160: 2.52 -2.25 1.50; O 78: 4.70 -3.84 2.31; In 22: -1.29 -0.94 1.32; In 1: 0.35 -1.50 -1.46; In 47: 0.68 1.98 -0.41; Ga 52: 3.67 -1.73 3.32; O 92: 2.04 1.48 1.07; O 110: 4.81 -0.99 1.81; O 72: 4.83 -3.45 -0.71; In 0: 0.67 -3.46 1.68; O 100: -0.56 -2.67 0.09; O 111: 2.46 -1.07 -1.14; In 4: 5.94 -2.63 0.88; In 29: 3.18 -0.20 0.65; O 158: -1.14 -0.66 -2.52; O 93: -0.87 1.98 -1.90; O 165: -2.89 0.03 0.22; O 128: 1.68 -5.15 2.32; O 171: 2.64 -3.02 4.31; In 46: 3.31 -4.93 3.65; In 23: 3.08 -3.13 -1.80; O 102: -1.67 0.74 2.60; In 5: -2.57 0.73 -1.75; O 140: -0.02 -1.81 2.78; O 120: -0.70 3.21 0.58; O 87: 1.89 1.98 -2.12; Zn 67: 5.54 -5.54 1.45; In 45: -2.42 2.37 1.47; O 83: 2.63 -0.30 3.88; Zn 71: 2.88 0.21 -2.57; O 95: 5.17 -1.85 4.45; In 41: 0.17 1.45 -3.67", "about_this_form": ["This form is a minimum in r²SCAN, but not in HSE06. Relaxing it in HSE06 in our DFT code led to another structure, with a move of 1.6 Å and a formation energy about 0.5 eV lower. All values here, HSE06's included, are at r²SCAN's structure."], "nuclei": [{"nucleus": "²H of atom 173", "is": "an H on metal", "neighbours_(and_how_many_O_each_metal_has)": "In at 2.07 Å (5 O), In at 2.12 Å (4 O), In at 2.14 Å (4 O); nearest O at 2.73 and 2.73 Å", "C_Q_MHz": {"r²SCAN": -0.027, "LAK": -0.029, "HSE06": -0.029}, "η": {"r²SCAN": 0.66, "LAK": 0.67, "HSE06": 0.65}}, {"nucleus": "²H of atom 174", "is": "a hydroxyl's H", "neighbours_(and_how_many_O_each_metal_has)": "nearest O at 0.979 and 2.02 Å; its O has Ga at 2.21 Å (5 O), In at 2.22 Å (5 O), In at 2.32 Å (5 O)", "C_Q_MHz": {"r²SCAN": 0.257, "LAK": 0.257, "HSE06": 0.259}, "η": {"r²SCAN": 0.06, "LAK": 0.07, "HSE06": 0.06}}, {"nucleus": "¹⁷O of atom 160", "is": "a hydroxyl's O", "neighbours_(and_how_many_O_each_metal_has)": "Ga at 2.21 Å (5 O), In at 2.22 Å (5 O), In at 2.32 Å (5 O); H at 0.979 Å", "from_the_defect_Å": 0.98, "in_the_perfect_film": "Ga at 1.94 Å (5 O), In at 2.11 Å (5 O), In at 2.13 Å (5 O)", "moved_from_there_Å": 0.3, "in_the_perfect_film_in_r²SCAN": {"C_Q_MHz": 5.85, "η": 0.42}, "C_Q_MHz": {"r²SCAN": -5.33, "LAK": -5.68, "HSE06": -5.3}, "η": {"r²SCAN": 0.6, "LAK": 0.53, "HSE06": 0.64}}, {"nucleus": "¹¹⁵In of atom 22", "is": "the nearest metal to an H on metal", "neighbours": "O at 2.12, 2.14, 2.15, 2.17 and 2.24 Å; H at 2.07 Å; nearest metal In at 3.18 Å", "from_the_defect_Å": 2.07, "in_the_perfect_film": "O at 2.11, 2.16, 2.17, 2.17, 2.23 and 2.27 Å; nearest metal In at 3.19 Å", "moved_from_there_Å": 0.05, "in_the_perfect_film_in_r²SCAN": {"C_Q_MHz": 131, "η": 0.94}, "C_Q_MHz": {"r²SCAN": -104, "LAK": -102, "HSE06": -111}, "η": {"r²SCAN": 0.98, "LAK": 0.96, "HSE06": 0.99}}], "other_atoms_within_4_Å": {"columns": "the atom (and its neighbours), its distance from the defect in Å, C_Q in MHz in the perfect film in r²SCAN, the same here in r²SCAN, LAK and HSE06, and η here in r²SCAN", "rows": ["O 78 (In3Zn) 2.02 2.70 1.96 1.82 -2.08 0.97", "In 1 (4 O and 1 H, was 5 O) 2.12 245 -238 -235 -252 0.68", "In 47 (4 O and 1 H, was 5 O) 2.14 166 404 400 428 0.12", "Ga 52 (5 O) 2.38 -13.1 12.3 12.6 12.8 0.27", "O 92 (In2Zn) 2.53 6.16 6.48 5.97 6.75 0.47", "O 110 (In3Ga, was In4Ga) 2.55 -2.07 2.88 2.77 2.96 0.58", "O 72 (In2Ga) 2.63 6.14 6.11 5.73 6.32 0.49", "In 0 (5 O) 2.64 258 241 236 252 0.89", "O 100 (In3Zn) 2.73 -2.19 -1.58 -1.55 -1.65 0.11", "O 111 (In3Zn) 2.76 1.36 -0.90 -0.76 -1.05 0.55", "In 4 (6 O) 2.76 -209 -195 -193 -205 0.81", "In 29 (5 O) 2.79 -216 115 113 121 0.84", "O 158 (In3) 2.85 2.98 3.55 3.26 3.78 0.93", "O 93 (In4) 2.88 2.22 2.01 1.87 2.12 0.76", "O 165 (In2Ga, was In3Ga) 2.90 -3.15 3.54 3.27 3.76 0.88", "O 128 (In3Zn) 2.90 -3.13 -3.41 -3.17 -3.59 0.43", "O 171 (In2GaZn) 3.07 2.94 2.74 -2.62 2.89 0.96", "In 46 (6 O) 3.10 114 113 112 120 0.58", "In 23 (5 O) 3.11 -238 -272 -268 -291 0.34", "O 102 (In4) 3.18 -1.33 1.61 1.45 1.72 0.62", "In 5 (5 O) 3.19 256 243 237 257 0.59", "O 140 (In3, was In4) 3.20 -3.11 3.79 3.45 4.04 0.88", "O 120 (In3Zn) 3.33 -2.72 -2.92 -2.84 -3.06 0.24", "O 87 (In3Zn) 3.44 -2.79 -3.08 -2.83 -3.29 0.82", "Zn 67 (4 O) 3.50 -22.4 -23.7 -24.1 -24.6 0.48", "In 45 (5 O, was 6 O) 3.69 -220 -211 -210 -222 0.93", "O 83 (In2Ga) 3.72 5.29 4.86 4.50 5.13 0.52", "Zn 71 (4 O) 3.78 23.2 22.1 22.5 22.4 0.78", "O 95 (In3Ga) 3.85 -2.34 -2.05 -1.93 -2.14 0.58", "In 41 (5 O) 3.95 192 174 173 184 0.96"]}, "run_times": ["r²SCAN ground state, with core levels and field gradients, in VASP, 2 runs (174 to 175 atoms): 395 to 583 s each on 16 vCPUs (AMD EPYC).", "LAK ground state, with core levels and field gradients, in VASP (175 atoms): 794 s on 16 vCPUs (AMD EPYC).", "HSE06 ground state, with core levels and field gradients, in VASP (175 atoms): 2,182 s on 16 vCPUs (Intel Xeon)."]}